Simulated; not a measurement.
{"formula": "Ca2Ga2O5", "space_group": "Ima2", "property": "Seebeck coefficient against doping and temperature", "of": {"carriers": "electrons"}, "method": {"name": "Boltzmann equation at a constant relaxation time, on HSE06's bands with spin–orbit coupling, as our own script fitted them to its levels and r²SCAN's", "program": "The DFT code and BoltzTraP2 26.3.1", "known_error": "In our only tests with gaps over 1 eV in r²SCAN, on three oxides and TiCoSb, whose gaps reach 2.2 eV, it fell short of all 14 measured coefficients, typically by a third."}, "notes": ["BoltzTraP2 interpolated the bands from 275 k-points that symmetry leaves distinct, and misses further points near the edges by about 1 meV.", "Each mass is that of one parabolic band with as many electrons and the same conductivity or Seebeck coefficient.", "The values without an axis are for grains of all orientations side by side.", "While one sign of carrier conducts, the coefficient depends on how the relaxation time changes with energy, and not on its length. The second set of values has scattering in proportion to the density of states, which in doped crystals missed measurements by more, nearly always falling short, and sometimes had the wrong sign.", "The highest power factor is sought among the dopings of 10¹⁷ to 10²¹ per cm³ that give the coefficient the carriers' own sign, and leave the Fermi level within 0.5 eV of the gap.", "Doping only moves the Fermi level in the static crystal's bands, which is crude at 10²¹ per cm³. Phonon drag and polarons are left out, and whether the crystal can be so doped or so heated isn't calculated.", "The remaining notes are on the crystal's structure and ground state.", "The gap in r²SCAN is typically 20 to 30% too narrow, by our tests."], "caution": "Some of these results are doubtful; see the notes after them.", "values": {"net_doping_per_cm3": [1e+18, 1e+19, 1e+20, 1e+21], "seebeck_coefficient_microvolt_per_K": {"300 K": [-353, -168, -47, null], "600 K": [-443, -249, -90, null], "900 K": [-496, -300, -126, null]}, "seebeck_coefficient_with_scattering_by_density_of_states_microvolt_per_K": {"300 K": [-304, -129, -28, null], "600 K": [-394, -204, -58, null], "900 K": [-446, -252, -86, null]}, "seebeck_coefficient_by_axis_microvolt_per_K": {"a": {"300 K": [-353, -168, -47, null], "600 K": [-442, -249, -90, null], "900 K": [-496, -300, -126, null]}, "b": {"300 K": [-353, -168, -47, null], "600 K": [-443, -249, -90, null], "900 K": [-496, -300, -126, null]}, "c": {"300 K": [-353, -168, -47, null], "600 K": [-443, -250, -91, null], "900 K": [-496, -301, -127, null]}}, "conductivity_over_relaxation_time_1e18_per_ohm_m_s": {"300 K": [0.083, 0.82, 7.7, null], "600 K": [0.081, 0.8, 7.6, null], "900 K": [0.078, 0.78, 7.5, null]}, "conductivity_over_relaxation_time_by_axis_1e18_per_ohm_m_s": {"a": {"300 K": [0.087, 0.86, 8.1, null], "600 K": [0.085, 0.84, 8.0, null], "900 K": [0.082, 0.82, 7.8, null]}, "b": {"300 K": [0.079, 0.79, 7.4, null], "600 K": [0.077, 0.77, 7.3, null], "900 K": [0.075, 0.75, 7.1, null]}, "c": {"300 K": [0.082, 0.82, 7.7, null], "600 K": [0.08, 0.8, 7.6, null], "900 K": [0.078, 0.78, 7.4, null]}}, "fermi_level_above_the_conduction_band_bottom_eV": {"300 K": [-0.04, 0.04, 0.22, null], "600 K": [-0.13, 0.0, 0.21, null], "900 K": [-0.25, -0.06, 0.2, null]}, "conductivity_mass_in_electron_masses": {"300 K": [0.34, 0.34, 0.37, null], "600 K": [0.35, 0.35, 0.37, null], "900 K": [0.36, 0.36, 0.38, null]}, "seebeck_mass_in_electron_masses": {"300 K": [0.33, 0.34, 0.34, null], "600 K": [0.34, 0.34, 0.34, null], "900 K": [0.34, 0.34, 0.35, null]}, "highest_power_factor_over_relaxation_time_1e10_W_per_m_K2_s": {"300 K": 2.4, "600 K": 6.6, "900 K": 12}, "doping_at_that_power_factor_per_cm3": {"300 K": 2e+19, "600 K": 5e+19, "900 K": 9e+19}, "seebeck_coefficient_at_that_power_factor_microvolt_per_K": {"300 K": -131, "600 K": -135, "900 K": -134}, "gap_of_these_bands_eV": 4.02}, "structure": {"cell": {"a": 14.581, "b": 5.57, "c": 5.351}, "sites": [["Ca", "8c", 0.1071, 0.0276, 0], ["Ga", "4a", 0, 0, 0.4884], ["Ga", "4b", 0.25, 0.5706, 0.0354], ["O", "4b", 0.25, 0.6238, 0.3855], ["O", "8c", 0.0142, 0.7458, 0.2401], ["O", "8c", 0.1411, 0.0702, 0.4581]], "relaxed_in": "r²SCAN", "starting_structure": "a calculated one from the Materials Project"}, "ground_state": {"method": "r²SCAN", "program": "dft", "energy_above_hull_meV_per_atom": 9, "magnetic_order": "none"}, "notes_on_the_results": {"notes": ["The bands are r²SCAN's, corrected by a fit to HSE06's own levels at 38 k-points. Near the edges the fit misses a point that is left out of it by about 1 meV, on average.", "The bands have a gap of 4.02 eV, against a gap of 3.00 eV in r²SCAN with spin–orbit coupling.", "Within 0.3 eV of their bottom, the conduction bands have minima at Γ (one valley).", "A null Seebeck coefficient at one doping is where the Fermi level would lie over 0.5 eV beyond the gap, which wasn't calculated."]}, "run_times": {"this_property": ["r²SCAN+SOC single point with band energies, 6 runs (18 atoms, 48 k-points): from 29 s (bands at 8 k-points) to 77 s (bands at 78 k-points) on 16 vCPUs (AMD EPYC), summing to 5.9 min.", "Gaussian-process model of a hybrid's correction to the bands, 3 runs: 2 to 3 s each on 4 vCPUs (AMD EPYC), summing to 7 s.", "HSE06+SOC single point with band energies, 3 runs (18 atoms, 3×3×3 k-mesh, light settings): from 7.2 min to 11 min (both of those: bands at 9 k-points) on 16 vCPUs (AMD EPYC), summing to 25 min.", "BoltzTraP2, band interpolation and Boltzmann transport (18 atoms, 18 bands, 275 irreducible k-points): 8 s on 4 vCPUs (AMD EPYC).", "BoltzTraP2, band interpolation and search for valleys (18 atoms, 18 bands, 275 irreducible k-points): 4 s on 4 vCPUs (AMD EPYC).", "Together these used 8.3 vCPU-hours."]}}